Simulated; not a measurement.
{"series": "Al(CH3)3F* → Al(CH3)3* + F* on RuAl(100)", "what_changes": "the layer that covers the face", "about": "These values are gathered from the members' own records, and the series may have further members that aren't given here. A pair of members is compared in the methods that have both. The methods disagree on it if two put it in opposite orders, each by more than any stated margin, and it's otherwise too close to tell if one is within that margin. Signs are counted likewise. A percentage is null where the mean size is within the margin. Agreement between methods doesn't show that they're right.", "quantities": [{"quantity": "the top above the reactants, in eV", "methods_and_checks": ["Plane-wave PAW DFT. rev-vdW-DF2 made the structures and vibrations, from starts that learned potentials proposed, and r²SCAN+rVV10, optB88-vdW and RPBE are single points on those structures. optB88-vdW is close kin to rev-vdW-DF2, so their agreement shows little. RPBE has no dispersion, so it binds large fragments too weakly, to the slab and to each other. A star marks what is adsorbed. Energies are electronic, with no zero-point energy unless they say so. PET-MAD ran with D3 dispersion. A covered cell keeps its whole layer, and no barrier to getting through that is counted. Against 15 barriers of small molecules on Ru, Rh, Ir and NiAl, derived from measurements (three are those of functionals that match molecular beams, one of them RPBE), the mean absolute error was 0.41 eV (46% of the mean size) in rev-vdW-DF2, 0.50 (55%) in r²SCAN+rVV10, 0.35 (39%) in optB88-vdW and 0.16 (18%) in RPBE. On average rev-vdW-DF2 put the 7 from the gas 0.56 eV (77%) too low, the 5 splittings on the surface 0.29 eV (31%) too low and the 3 recombinations 0.28 eV (22%) too high. In rev-vdW-DF2, 29 differences between them of over 0.2 eV (0.87 on average) were 58% off, and 86% had the right sign. So rev-vdW-DF2 missed our pass mark (0.2 eV and 25%, with differences under 50% off and 85% right in sign). RPBE met it. Trends between faces are barely tested. No measured case had a halogen, a precursor or a large ligand, or was on Mo or a silicide. That check is of clean faces. Among spectators only two values were checked, water's binding among O on Ru and CO's barrier to burning among O on Rh (with 0.44 of a layer, against the measured 0.5), and the mean absolute error was 0.18 eV (20% of the mean size) in rev-vdW-DF2, 0.33 (37%) in r²SCAN+rVV10, 0.18 (21%) in optB88-vdW and 0.27 (30%) in RPBE. These are too few for a pass."], "members": [{"member": "none", "rev-vdW-DF2": 0.44, "r²SCAN+rVV10": 0.59, "optB88-vdW": 0.41, "RPBE": 0.3}, {"member": "F*, 18 in the cell, or 16.7 a nm²", "note": "Its own record lists doubts. ", "r²SCAN+rVV10": 0.67, "optB88-vdW": 0.65, "RPBE": 0.92}]}]}